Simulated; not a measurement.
{"formula": "In2SiS3", "space_group": "P-1", "property": "lattice thermal conductivity", "of": {"temperature_K": 300}, "method": {"name": "the phonons' Boltzmann equation with three-phonon, four-phonon and isotope scattering, and wave-like tunnelling between branches, on forces from r²SCAN+rVV10", "program": "The DFT code, phono3py 4.13 and FourPhonon 1.3, with our own scripts for the force constants", "known_error": "In our tests near 300 K, some in PBEsol, crystals that were too anharmonic for this method or had imaginary modes came out at 0.3 to 4 times the measured value."}, "notes": ["The crystal is taken as perfectly ordered, and any mixing of its elements on one kind of site, as in a solid solution, would usually lower the conductivity, and greatly if their masses differ widely.", "An element's sites are numbered in the order in which the structure lists them.", "Wavevectors q are in the reciprocal axes of the conventional cell."], "caution": "Some of these results are doubtful; see the notes after them.", "values": {"conductivity_W_per_m_K": null}, "structure": {"cell": {"a": 6.379, "b": 6.73, "c": 8.462, "alpha": 107.47, "beta": 94.14, "gamma": 116.65}, "sites": [["In", "2i", 0.0952, 0.361, 0.1767], ["In", "2i", 0.3612, 0.2504, 0.5639], ["Si", "2i", 0.4534, 0.0316, 0.1673], ["S", "2i", 0.1092, 0.9488, 0.2095], ["S", "2i", 0.279, 0.8249, 0.6094], ["S", "2i", 0.4385, 0.728, 0.9718]], "relaxed_in": "r²SCAN+rVV10", "starting_structure": "a guess, made by putting other elements into another crystal's structure, and relaxing or resizing it with learned potentials"}, "ground_state": {"method": "r²SCAN+rVV10", "program": "dft", "energy_above_hull_meV_per_atom": 83, "magnetic_order": "none"}, "notes_on_the_results": {"notes": ["The conductivity isn't settled, since at 300 K the calculated widths of its phonons are on average 12.2% of their frequencies, and we trust this perturbation theory only up to 8%. Without four-phonon scattering, whose calculated rates are unsure once they are so high, the mean width would be 7.7%. The fitted force constants give no imaginary phonon.", "The solution itself came to 0.37 W/(m K), as a mean over directions. That and the figures below may be far off, and count as no values. In our tests, crystals that were too anharmonic mostly came out at 0.4 to 0.9 times their measured conductivities, but CuI at 4 times. The force constants were fitted to the forces in 142 randomly displaced supercells, with Born charges found by perturbation theory with r²SCAN.", "By direction, the solution came to 0.33 W/(m K) along a, 0.32 along b and 0.46 along c, and its principal values are 0.30, 0.33 and 0.47. The lowest lies 18° from the normal to a and c.", "The heat capacity is 1.48 MJ/(m³ K). In displacements as large as classical thermal motion's, the cubic forces are 19% of the harmonic ones. The strongest bonds set that figure, which says little of a loosely held atom. Over all the modes, most of which carry little heat, the phonons' widths are on average 12.2% of their frequencies, and would be 7.7% without four-phonon scattering. Four-phonon collisions make 33% of the scattering of those that carry the heat.", "Half of the heat is carried by phonons below 22 cm⁻¹, and nine tenths below 196, in a spectrum that reaches 569 and whose widest gap runs from 275 to 374. Half is carried by free paths of over 3.4 nm, in modes that hold 0.71% of the heat capacity. Half is carried by phonons that are faster than 1.4 km/s, and half by those that live longer than 2.4 ps. These medians follow whichever modes still carry the heat, so more scattering can raise them.", "By frequency, in steps of 25 cm⁻¹ from zero, the shares of the heat are 53, 16, 6, 2, 5, 2, 3, 3, 4 and 2%, with 4% above 250. By branch, counted from the lowest at each wavevector, the first 6 carry 21, 20, 20, 3, 2 and 2%, and the other 30 together 32%.", "These are the 8 modes with the largest shares of the heat on this mesh of 693 wavevectors, each with its number of equivalent wavevectors, its frequency, speed and lifetime, and their joint share: branch 3 at q = (0, 1/9, 0), ×2, 16 cm⁻¹, 2.4 km/s, 14 ps, 3.2%; branch 3 at q = (1/11, 0, 0), ×2, 15 cm⁻¹, 2.7 km/s, 12 ps, 3.2%; branch 3 at q = (1/11, −1/9, 0), ×2, 17 cm⁻¹, 2.6 km/s, 10 ps, 2.8%; branch 1 at q = (0, 0, 1/7), ×2, 9 cm⁻¹, 1.9 km/s, 19 ps, 2.8%; branch 3 at q = (0, 0, 1/7), ×2, 20 cm⁻¹, 2.9 km/s, 6.2 ps, 2.1%; branch 3 at q = (1/11, 0, −1/7), ×2, 21 cm⁻¹, 2.7 km/s, 7.6 ps, 2.1%; branch 2 at q = (1/11, −1/9, 0), ×2, 12 cm⁻¹, 1.8 km/s, 15 ps, 2.0%; branch 3 at q = (0, 1/9, −1/7), ×2, 21 cm⁻¹, 2.8 km/s, 4.8 ps, 1.5%. The modes nearest Γ also stand for the longer waves that the mesh misses, so their shares, and those of the lowest frequencies, depend on the mesh. The four-phonon rates are sampled at random, so the lifetime and share of a mode that is scattered mostly that way can be far off.", "It would be 31% higher without four-phonon scattering, the same with one isotope of each element, and the same by relaxation times. Tunnelling between modes gives 51% of it, or 0.19 W/(m K), which is left out of the shares of the heat above. Our own correction for the longest sound waves, which phono3py's mesh samples poorly, gives 8% of the conductivity. In grains of 100 nm, whose walls scatter every phonon, it is 0.35 W/(m K), or 95% as much. Of the heat in those grains, tunnelling aside, half is carried below 26 cm⁻¹ and nine tenths below 203, and the lowest three branches carry 57%. With the bulk crystal's tunnelling, the conductivity within such a grain is 0.31 W/(m K) along a, 0.30 along b and 0.44 along c. Tunnelling isn't calculated again for the mean values without four-phonon scattering, with one isotope of each element and in grains, but is held at 0.19 W/(m K).", "By the fitted force constants, the lowest optical mode at Γ is 32 cm⁻¹, with 84% of its kinetic energy on In (60% on In1 and 25% on In2) and 12% on S; and the lowest mode of the waves that double the cell, at q = (0, 1/2, 1/2), is 20 cm⁻¹, with 87% of its kinetic energy on In (57% on In1 and 30% on In2) and 11% on S. Under 40 cm⁻¹ the fit can be off by tens of cm⁻¹, and can hide a weak instability.", "At 300 K its phonons are strongly damped. Heat then also shifts their frequencies, which is left out, and can change the value by a third or more.", "A separate calculation of its harmonic spectrum, by frozen waves, found no imaginary mode at its own wavevectors.", "The remaining notes are on the crystal's structure and ground state.", "The crystal's strongest bonds, judged by their lengths, formed layers before its relaxation, and now form a three-dimensional network.", "At its size, the gap in r²SCAN+rVV10 is typically 20 to 40% too narrow, by our tests, and can be under half the real one."]}, "run_times": {"this_property": ["Drawing of randomly displaced supercells: 2 s on 4 vCPUs (AMD EPYC).", "r²SCAN+rVV10 single point, 146 runs: from 7 s (36 atoms, 6 k-points) to 23 s (60 atoms, 12 k-points) on 16 vCPUs, summing to 32 min.", "r²SCAN DFPT permittivity and Born charges with their ground state (12 atoms, 90 k-points, 245-point k-mesh for the density and further k-points of its own for the field's response): 2.7 min on 16 vCPUs (AMD EPYC).", "phono3py and FourPhonon, phonon Boltzmann transport with three-phonon scattering and randomly sampled four-phonon processes, after a fit of force constants to given forces (12 atoms, 693 three-phonon q-points): 7.4 min on 16 vCPUs (Intel Xeon).", "Together these used 11 vCPU-hours."]}}